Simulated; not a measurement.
{"material": "CaNiH3", "space_group": "Pm-3m (221)", "method": "Plane-wave PAW DFT in our DFT code, on a perfect, fully ordered crystal, which may really be disordered, or stable only at another pressure or temperature. The main method, r²SCAN, relaxed it at 0 K within its space group, and searched its primitive cell for a lower electronic or magnetic state. Its Fermi surface is in r²SCAN, PBEsol, LAK (the meta-GGA of Lebeda, Aschebrock and Kümmel) and HSE06, all from that structure and any moments, with no further search. Spin–orbit coupling is left out unless it's named. The interpolated bands were cut into sheets at a row of energies, for a thermal mean at 295 K, and Chambers's formula was summed over the electrons' semiclassical orbits on them, without magnetic breakdown. Except in any section on phonons, the scattering isn't calculated. Every state is assumed to have either the same mean free path λ or the same relaxation time, whose size then cancels from the weak-field Hall coefficient.", "definitions": "The Hall tensor R is that of E = (R B) × J, and is negative for electrons. Its mean is a third of its trace. The Hall density is 1/|eR|, from that mean, and counts the carriers only for a single round pocket. ρλ is the resistivity times an equal path, and its mean is that of the mean conductivity. The Hall mobility is the size of the mean R over the mean resistivity, so in an anisotropic metal it mixes directions. It's left out where the anisotropy is extreme, or puts it above the mobility for every choice of axes. The ballistic conductance is per area of the named plane. x lies along a, y in the plane of a and b, and z at right angles to both.", "tests": "Our tests, as shares of a Hall tensor's largest component (or of 0.5e-10 m³/C, if that is more), for assumed scattering: in the main method, finer meshes and sheets moved about 4,000 metals' tensors at 0 K by a median 0.3%, about one in 100 by over 10%, and the worst by 56%. Our own sum over the triangles stands in for the orbits where the usual sheets failed, where ρλ differs over tenfold between directions, or where the tensors at 0 and 295 K lie very far apart. In PBEsol, VASP with BoltzTraP2 repeated 131 cells of up to 8 atoms within a median 2.5% for equal paths and 5% for equal times, though a tenth were over about 20% off, and the worst 73%. The finer settings moved the mean transverse magnetoresistance at 100 T nm by a median 0.3% of itself and up to 20%, where it's over 0.001%. HSE06's k-mesh is twice as coarse as the others', and neither it nor the phonons' meshes were tested.", "lab_check": "Our Hall coefficients missed their lab check, which was fixed beforehand for equal paths. In 15 nonmagnetic compounds at room temperature, two of them silicides and none an aluminide, the main method's differed from the measured ones by a median 59%, with one sign wrong, and 5 of 14 elements' signs were wrong too. For equal times the compounds' differed by 57%, with no sign wrong. With the phonons' own scattering they differed by 39%, with no sign wrong, in the 14 that gave a value. Most of the measurements are of films or were read off figures, and three doubtful ones were left out. Other studies of three of our worst misses, which we looked for only afterwards, differ from those used by up to tenfold and lie nearer to ours, so these figures may overstate our errors up to twofold.", "doubts": ["Some of these results are doubtful; see the notes after them."], "with_the_phonons'_scattering": "Its phonons weren't calculated, so its stability is unchecked too.", "Hall_coefficient_at_295_K_for_assumed_scattering_1e-10_m3_C": {"r²SCAN": {"equal_mean_free_paths": 1.57, "equal_relaxation_times": 1.61}, "PBEsol": {"equal_mean_free_paths": 1.56, "equal_relaxation_times": 1.57}, "LAK": {"equal_mean_free_paths": 1.58, "equal_relaxation_times": 1.64}, "HSE06": {"equal_mean_free_paths": 1.59, "equal_relaxation_times": 1.76}}, "its_mean_for_equal_paths": {"sign": "All 4 methods with a value have it positive, though they share that assumption.", "range_across_methods_1e-10_m3_C": 0.03, "as_percent_of_their_mean_size": 1.9}, "from_that_mean": {"r²SCAN": {"sign": "as of holes", "Hall_density_1e22_per_cm3": 3.96, "Hall_density_per_atom": 0.34, "Hall_mobility_for_each_nm_of_path_cm2_V_s": 1.18}, "PBEsol": {"sign": "as of holes", "Hall_density_1e22_per_cm3": 4.0, "Hall_density_per_atom": 0.342, "Hall_mobility_for_each_nm_of_path_cm2_V_s": 1.18}, "LAK": {"sign": "as of holes", "Hall_density_1e22_per_cm3": 3.95, "Hall_density_per_atom": 0.339, "Hall_mobility_for_each_nm_of_path_cm2_V_s": 1.18}, "HSE06": {"sign": "as of holes", "Hall_density_1e22_per_cm3": 3.92, "Hall_density_per_atom": 0.336, "Hall_mobility_for_each_nm_of_path_cm2_V_s": 1.17}}, "by_band_in_r²SCAN_for_equal_paths": {"about": "The bands near the Fermi level, upwards in energy, but for those with next to no part. Two that a screw axis sticks together on a face of the zone count as one.", "bands": [{"percent_of_the_conductivity": 26.6, "part_of_the_mean_Hall_coefficient_1e-10_m3_C": 1.18}, {"percent_of_the_conductivity": 73.4, "part_of_the_mean_Hall_coefficient_1e-10_m3_C": 0.395}]}, "magnetoresistance": {"about": "The rise of the resistivity in a field, in % and to no finer than 0.001, for equal paths. It depends only on the field times the path. A mean is over fields and currents along x, y and z. These values have no lab check.", "transverse_mean": {"r²SCAN": {"100 T nm": 0.35, "1000 T nm": 14.0}, "PBEsol": {"100 T nm": 0.38, "1000 T nm": 14.0}, "LAK": {"100 T nm": 0.34, "1000 T nm": 13.0}, "HSE06": {"100 T nm": 0.34, "1000 T nm": 13.0}}, "longitudinal_mean": {"r²SCAN": {"100 T nm": 0.057, "1000 T nm": 0.88}, "PBEsol": {"100 T nm": 0.056, "1000 T nm": 0.8}, "LAK": {"100 T nm": 0.058, "1000 T nm": 0.91}, "HSE06": {"100 T nm": 0.067, "1000 T nm": 1.1}}}, "Fermi_surface": {"r²SCAN": {"rho_lambda_1e-16_ohm_m2": 13.4, "mean_speed_1e5_m_s": 7.44, "ballistic_conductance_1e15_S_m2": {"(001)": 0.447, "(110)": 0.56, "(111)": 0.614}}, "PBEsol": {"rho_lambda_1e-16_ohm_m2": 13.3, "mean_speed_1e5_m_s": 7.27, "ballistic_conductance_1e15_S_m2": {"(001)": 0.448, "(110)": 0.564, "(111)": 0.621}}, "LAK": {"rho_lambda_1e-16_ohm_m2": 13.4, "mean_speed_1e5_m_s": 7.2, "ballistic_conductance_1e15_S_m2": {"(001)": 0.448, "(110)": 0.559, "(111)": 0.611}}, "HSE06": {"rho_lambda_1e-16_ohm_m2": 13.6, "mean_speed_1e5_m_s": 9.08, "ballistic_conductance_1e15_S_m2": {"(001)": 0.447, "(110)": 0.554, "(111)": 0.6}}}, "at_0_K": {"Hall_coefficient_1e-10_m3_C": {"r²SCAN": {"equal_mean_free_paths": 1.57, "equal_relaxation_times": 1.61}}, "largest_change_of_a_component_with_finer_meshes_and_sheets_in_r²SCAN": {"equal_mean_free_paths": {"1e-10_m3_C": 0.001, "percent_of_the_largest_component": 0.0}, "equal_relaxation_times": {"1e-10_m3_C": 0.003, "percent_of_the_largest_component": 0.2}}}, "copper_calculated_likewise": {"Hall_coefficient_at_295_K_1e-10_m3_C": {"with_the_phonons'_scattering": {"r²SCAN": -0.399, "PBEsol": -0.389, "RPBE": -0.477}, "equal_mean_free_paths": {"r²SCAN": -0.357, "PBEsol": -0.358, "LAK": -0.35, "HSE06": -0.375}, "equal_relaxation_times": {"r²SCAN": -0.452, "PBEsol": -0.453, "LAK": -0.444, "HSE06": -0.472}}, "transverse_magnetoresistance_at_100_T_nm_percent": {"r²SCAN": 0.027, "PBEsol": 0.027, "LAK": 0.027, "HSE06": 0.028}}, "structure_in_r²SCAN": {"conventional_cell": {"lengths_A": [3.4994, 3.4994, 3.4994], "angles_deg": [90.0, 90.0, 90.0]}, "primitive_vectors_A": [[3.4994, 0.0, 0.0], [0.0, 3.4994, 0.0], [0.0, 0.0, 3.4994]], "fractional_sites": [["Ca", 0.0, 0.0, 0.0], ["Ni", 0.5, 0.5, 0.5], ["H", 0.0, 0.5, 0.5], ["H", 0.5, 0.0, 0.5], ["H", 0.5, 0.5, 0.0]]}, "notes_on_the_results": {"doubts": ["In HSE06 the program warned of a possible lower state, with a gap or unpaired spins, though true metals can get that warning too. None was searched for."]}, "run_times": ["r²SCAN relaxation of the crystal, with a search for lower electronic states, in our DFT code (5 atoms): 58 s on 32 vCPUs (Intel Xeon).", "r²SCAN Fermi sheets at 295 K, with their orbits in a magnetic field, in our DFT code (5 atoms): 62 s on 16 vCPUs (AMD EPYC).", "r²SCAN Fermi sheets at 0 K, with their orbits in a magnetic field, in our DFT code, 2 runs (5 atoms): 10 to 15 s each on 16 vCPUs (AMD EPYC, Intel Xeon).", "PBEsol Fermi sheets at 295 K, with their orbits in a magnetic field, in our DFT code (5 atoms): 18 s on 16 vCPUs (AMD EPYC).", "LAK Fermi sheets at 295 K, with their orbits in a magnetic field, in our DFT code (5 atoms): 49 s on 16 vCPUs (Intel Xeon).", "HSE06 Fermi sheets at 295 K, with their orbits in a magnetic field, in our DFT code (5 atoms): 59 s on 16 vCPUs (Intel Xeon)."]}